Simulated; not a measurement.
{"title": "A matched pair for the selective deposition of HfO₂: Hf(MeCp)₂Me₂, with AcOH as the inhibitor, on Cu(111) and on HfO₂", "precursor": "Hf(MeCp)₂Me₂ [dimethylbis(methylcyclopentadienyl)hafnium]", "inhibitor": "AcOH [acetic acid]", "co-reactant": "H₂O [water]", "series": ["Selective deposition: each precursor, after AcOH [acetic acid], on two surfaces. The first is bare Cu(111), and the second is amorphous HfO₂ with 6.7 OH per nm²", "Selective deposition: Hf(MeCp)₂Me₂ [dimethylbis(methylcyclopentadienyl)hafnium], after each inhibitor, on two surfaces. The first is bare Cu(111), and the second is amorphous HfO₂ with 6.7 OH per nm²"], "method": "Plane-wave PAW DFT, on periodic slabs. Learned potentials quenched any glass and proposed the poses and paths, and r²SCAN+rVV10 refined the lowest, so it gives the structures, bond lengths and charges. The other functionals' energies are single points on those structures, with hybrids only where the slab has a gap. A lower pose or path may exist, and only a few sorts of first reaction were searched. On a layer those were up to three sorts at what is left of the surface, and one attack on the inhibitor.", "known_errors": "Such calculations failed our test of whether they predict a measured selectivity. A kinetic rule, which we fixed beforehand, turned their energies into a call of growth on one surface, on the other, or with no selectivity. It was right for 22 of 50 published cases (44%), where always saying “no selectivity” is right for 25. Of the 25 selective cases it got 6 and had 3 backwards, and it called 9 of the other 25 selective. Where all the functionals agreed it was right for 19 of 38. On 24 further cases it got 11, as does that same guess. This tests the slabs, the energies and that rule together, and says nothing of any one energy's accuracy. The simpler comparisons of rates that are given here weren't tested themselves, and neither they nor the methods' agreement should be read as a forecast of whether or where a film grows. Each surface is one small, ideal patch, which is taken to stay as it is. A rate is that of the most reactive site that was found, however scarce, so a face with few such sites can seem as reactive as one with many. Steps, grain boundaries, dirt, later reactions, the precursor's decomposition in the gas and the growth of nuclei are left out, so a ratio of first steps' rates isn't a film's selectivity. This method's transition states missed our check against measurements: r²SCAN+rVV10 put 18 of 19, mostly of small molecules on silicon and metals, lower against the gas than experiments do, and was off by 0.38 eV on average (76% of their mean size, or 3.7 decades in a rate at 250 °C), and rev-vdW-DF2 by 0.30 eV (59%). A second check judged r²SCAN+rVV10's mean errors by pass marks that we fixed beforehand. Its measurements are mostly of small molecules, and its desorptions mostly of weakly bound ones, near 200 K. The 55 free-energy barriers to desorption from metals were 22% off, mostly too high, which passes, but is no better than guessing one value for all (rev-vdW-DF2 was 30% off, mostly too low, and misses). Without Au and Ag r²SCAN+rVV10's error is 32%, which would miss. The 31 on bare oxides and graphite were 18% off, which passes (rev-vdW-DF2 was 29% off, and misses). The 20 prefactors of desorption were 1.5 decades off, mostly too high, which only just passes, but is no better than guessing one value for all. The 16 free-energy barriers to a first reaction on metals were 26% off, mostly too low, which misses (rev-vdW-DF2 was 26% off, mostly too low, and misses). The 14 free-energy barriers to a layer's decomposition on metals were 51% off, mostly too high, which misses, and is no better than guessing one value for all (rev-vdW-DF2 was 50% off, and misses). The worst was four times too high, in a perfect layer that left its fragments no free site, and 3 more layers gave no value. The 10 chances that a precursor reacts at a collision were 4.2 decades off, too high in 8, which misses, and is no better than guessing one value for all (rev-vdW-DF2 was 4.0 decades off, too high in 8, and misses). About half of those references are our estimates from the dose that saturates a face, whereas the calculation is for its best site. The 12 chances that H₂ or CH₄ reacts at a collision with a metal were 1.6 decades off, too high in 12, which passes (rev-vdW-DF2 was 1.0 decades off, too high in 10, and passes). The 43 full layers' densities were 27% off, which misses. On metals the outcome was right for 42 of 43 molecules that react on heating, and 18 of 27 that leave whole, which misses. Another 5 of its slowest cases hadn't ended. No rate was checked for a precursor of Mo, Ru or Hf, on a native oxide, or for any precursor on a layer.", "definitions": "Energies are electronic ones, in eV, with no zero-point term. A binding energy, a top and a reaction energy count from the surface and the molecule apart, and are negative where they lie lower. A reaction's top is its highest saddle, or what stands in for one, and its products may lie higher still. Its barrier is that top above the whole molecule's bound state, as it's given. No barrier was searched between that state and the gas or a path's start, so the desorption barrier is taken as the binding's size. A reaction's values are those of the site where its path was followed, and its product may lie lower at another. A table of the fastest reaction's rates takes each method's own fastest at each temperature. But on a layer each reaction's way in from the gas was followed too, and gives the top where it's the harder step. A layer's loss counts from the intact layer, with any co-reactant apart. It's that of one of the better-held molecules, so a weaker one may go sooner, and the last ones later. A method that has no value for it is given r²SCAN+rVV10's in the fates. Those and the uptakes are a freshly dosed layer's, before any co-reactant. A star marks what is bound to the surface, and ·H a molecule or ligand that has taken up a hydrogen.", "rates": {"about": "Rates are by transition-state theory, from each named method's energies on r²SCAN+rVV10's structures, with a value for each temperature. The spread is the range of the methods' logarithms. rev-vdW-DF2 and optB88-vdW are close kin, so their agreement shows little. Gases are ideal, with their translation, rigid rotation, symmetry number and spin. Calculated vibrations are r²SCAN+rVV10's harmonic ones, of the whole molecule and of the surface's light atoms that it engages. A small imaginary one counts as real, and any under 50 cm⁻¹ is raised to that. Estimated vibrations come from a rule of ours, which turns a gas's rigid motions into soft vibrations and is fitted to calculated ones, so their prefactors are only typical ones. On 919 calculated states, most of them outside that fit, it misses the free energy's thermal part by 12% on average (about 13-fold in a rate at 280 °C), and by far more with bulky ligands, so it's shifted to match a like calculated state where there is one. For a bulky precursor that is bonded or reacting on an insulator's layer, that shift instead comes from fits of ours to how tightly its structure is held, made on about 4,000 calculated states. With each face left out in turn, they miss those states' thermal part by 5% on average (about threefold in a rate at 250 °C). They're less sure in the most crowded states, and at a top that is no saddle. On a conductor's layer the same fits are used, and are less sure, since they were made on insulators. They're corrected there by half of their mean miss on the clean face, for that precursor or else for others. Where a large freed ligand's level on a layer has only an estimate, that is corrected by its mean miss on the clean faces for which we calculated the vibrations. Every site is taken to cover 0.2 nm², to match the calculated one, to ignore its neighbours and to trap each molecule that strikes it while it's empty. Desorption follows from that by detailed balance. “At once” marks a constant over kT/h, about 10¹³ s⁻¹, where this theory fails and no spread is given. A reaction's rate is how fast an unreacted site is converted for good, if that were its only reaction. A product can fall back until its by-product leaves, or until a further step uses it up, which is assumed to take a second. Only the time that a site spends unreacted is counted, so a rate can exceed that step's. A reaction with no barrier, whose product lies below the bound molecule, is taken straight from the gas, with no wait as that molecule, so its rate is an upper limit. A layer's group that leaves as a molecule counts as lost only once it's in the gas. An H atom that splits off an arriving molecule on a metal is assumed not to return. The rate includes the wait for a molecule, so it can't exceed the collisions, and methods that all reach that limit may still differ on the barrier. Tunnelling, other conformers and a weakly bound molecule's free gliding are left out, so the spread isn't the whole error. These are single steps on an ideal face, and not rates of growth.", "celsius": [150, 250, 350], "pressures_Pa": {"precursor": 10, "inhibitor": 100, "co-reactant": 100}}, "surfaces": {"Cu(111)": {"is": "bare Cu(111)", "work_function_eV": {"r²SCAN+rVV10": 4.94}}, "HfO₂": {"is": "amorphous HfO₂ with 6.7 OH per nm²", "note": "This is one patch of 1.2 nm² of one glass, whose sites differ from each other and from other patches'.", "slab's_band_edges_from_the_vacuum_eV": {"r²SCAN+rVV10": {"highest_filled": -5.69, "lowest_empty": -1.4}, "HSE06-D3(BJ)": {"highest_filled": -6.39, "lowest_empty": -1.07}}}}, "precursor_on_the_clean_surfaces": {"Cu(111)": {"cell": "1.48 nm², 108 atoms before the gas, 3×3 k-points and 510 eV", "whole_molecule": {"held_by": "no bond or hydrogen bond, going by distances", "shortest_distances_Å": {"its H to the face's Cu": 2.05}, "bader_charge_of_the_bound_molecule_e": 0.04, "binding_energy_eV": {"r²SCAN+rVV10": -1.14, "rev-vdW-DF2": -0.84, "optB88-vdW": -1.02, "spread": "0.30 eV (26%)"}, "vibrations": "calculated", "desorption": {"log10_prefactor_per_second_at_250_C": 17.0, "log10_rate_constant_per_second": {"r²SCAN+rVV10": [4.0, 6.5, 8.2], "rev-vdW-DF2": [7.6, 9.4, 10.6], "optB88-vdW": [7.7, 9.1]}}}, "fastest_reaction_by_r²SCAN+rVV10_at_250_C": {"equation": "Hf(MeCp)₂Me₂ → C₁₄H₁₉Hf* + H*, by C–H scission", "doubts": ["Some of these results are doubtful; see the notes after them."], "sort": "scission of one of its C–H bonds", "lengths_at_its_top_Å": {"C–H, parting": 1.65}, "bader_charge_of_the_gas's_atoms_at_its_end_e": -0.73, "reaction_energy_eV": {"r²SCAN+rVV10": -0.95, "rev-vdW-DF2": -0.36, "optB88-vdW": -0.43, "spread": "0.59 eV (62%)"}, "vibrations": "calculated", "log10_prefactor_per_second_at_250_C": 12.7, "notes_on_the_results": {"doubts": ["By r²SCAN+rVV10 at 250 °C its H could return within a second, so its rate holds only if that H is carried off.", "Its reaction energy is that of a lower form of the product, to which no way was calculated."]}}, "other_reactions": [{"equation": "Hf(MeCp)₂Me₂ → Hf(MeCp)₂Me* + Me*", "r²SCAN+rVV10": {"reaction_energy_eV": -1.13}, "notes_on_the_results": {"doubts": ["At 250 °C its product mostly falls back."]}}, {"equation": "Hf(MeCp)₂Me₂ → Hf(MeCp)Me₂* + MeCp*", "doubts": ["Some of these results are doubtful; see the notes after them."], "r²SCAN+rVV10": {"reaction_energy_eV": -1.25}, "notes_on_the_results": {"doubts": ["Its saddle is very loose, or another motion's.", "Its reaction energy is that of a lower form of the product, to which no way was calculated."]}}]}, "HfO₂": {"cell": "1.19 nm², 105 atoms before the gas, 1×1 k-points and 540 eV", "doubts": ["Some of these results are doubtful; see the notes after them."], "whole_molecule": {"held_by": "no bond or hydrogen bond, going by distances", "shortest_distances_Å": {"its C to the face's Hf": 3.02}, "bader_charge_of_the_bound_molecule_e": 0.02, "binding_energy_eV": {"r²SCAN+rVV10": -1.41, "rev-vdW-DF2": -1.16, "optB88-vdW": -1.53, "HSE06-D3(BJ)": -1.71, "ωB97M-V": -1.56, "spread": "0.55 eV (39%)"}, "vibrations": "calculated", "desorption": {"log10_prefactor_per_second_at_250_C": 18.1, "log10_rate_constant_per_second": {"r²SCAN+rVV10": [2.6, 5.5, 7.5], "rev-vdW-DF2": [5.6, 8.0, 9.6], "optB88-vdW": [1.1, 4.4, 6.6], "HSE06-D3(BJ)": [-1.0, 2.7, 5.1], "ωB97M-V": [0.9, 4.2, 6.4], "spread": [6.6, 5.3, 4.5]}}}, "fastest_reaction_by_r²SCAN+rVV10_at_250_C": {"equation": "O–H* + Hf(MeCp)₂Me₂ → O–Hf(MeCp)₂Me* + CH₄", "doubts": ["Its top is the highest structure on the lowest way through all that DFT's search calculated, and may be no true saddle.", "Some of these results are doubtful; see the notes after them."], "sort": "exchange of its Me with the face's O–H", "lengths_at_its_top_Å": {"O–H, parting": 1.13, "Hf–C, parting": 2.61, "H–C, forming": 1.47, "Hf–O, forming": 2.18}, "reaction_energy_with_the_by_product_in_the_gas_eV": {"r²SCAN+rVV10": -2.42, "rev-vdW-DF2": -2.28, "optB88-vdW": -2.51, "HSE06-D3(BJ)": -2.51, "ωB97M-V": -2.4, "spread": "0.23 eV (10%)"}, "the_same_with_the_product_settled_to_a_lower_form_which_the_rates_do_not_use_eV": {"r²SCAN+rVV10": -2.57, "rev-vdW-DF2": -2.41, "optB88-vdW": -2.68, "HSE06-D3(BJ)": -2.67, "ωB97M-V": -2.57, "spread": "0.27 eV (11%)"}, "desorption_barrier_of_the_by_product_eV": {"r²SCAN+rVV10": 0.27, "rev-vdW-DF2": 0.23, "optB88-vdW": 0.33, "HSE06-D3(BJ)": 0.31, "ωB97M-V": 0.3, "spread": "0.10 eV (37%)"}, "vibrations": "calculated", "log10_prefactor_per_second_at_250_C": 11.0, "notes_on_the_results": {"doubts": ["An approximate top stands in for its transition state, so its rate is rough."]}}, "other_reactions": [{"equation": "O–H* + Hf(MeCp)₂Me₂ → O–Hf(MeCp)Me₂* + MeCpH", "doubts": ["Some of these results are doubtful; see the notes after them."], "r²SCAN+rVV10": {"reaction_energy_with_the_by_product_in_the_gas_eV": -0.4}, "notes_on_the_results": {"doubts": ["On its path the molecule comes near its periodic image, so the values include that contact.", "A path with a saddle 0.18 eV lower was passed over, for its poorer product or its other stages."]}}, {"equation": "Hf(MeCp)₂Me₂ → Hf(MeCp)₂Me* + Me*", "doubts": ["Some of these results are doubtful; see the notes after them."], "r²SCAN+rVV10": {"reaction_energy_eV": -1.11}, "notes_on_the_results": {"doubts": ["At 250 °C its product mostly falls back.", "A path with a saddle 0.24 eV lower was passed over, for its poorer product or its other stages.", "Its reaction energy is that of a lower form of the product, to which no way was calculated."]}}], "notes_on_the_results": {"doubts": ["The bound molecule comes within 2.6 Å of its periodic image, so its energy includes that contact."]}}}, "inhibitor_on_the_clean_surfaces": {"Cu(111)": {"cell": "0.88 nm², 64 atoms before the gas, 4×4 k-points and 540 eV", "whole_molecule": {"held_by": "1 bond between its O and the face's Cu", "shortest_distances_Å": {"its O to the face's Cu": 2.08}, "bader_charge_of_the_bound_molecule_e": -0.03, "binding_energy_eV": {"r²SCAN+rVV10": -0.67, "rev-vdW-DF2": -0.47, "optB88-vdW": -0.52, "spread": "0.20 eV (30%)"}, "vibrations": "calculated", "desorption": {"log10_prefactor_per_second_at_250_C": 16.1, "log10_rate_constant_per_second": {"r²SCAN+rVV10": [9.0, 10.4, 11.3], "rev-vdW-DF2": [11.4, 12.3, 12.9], "optB88-vdW": [10.8, 11.8, 12.5], "spread": [2.4, 1.9, 1.6]}}}, "fastest_reaction_by_r²SCAN+rVV10_at_250_C": {"equation": "AcOH → OAc* + H*, by O–H scission", "doubts": ["Some of these results are doubtful; see the notes after them."], "sort": "scission of its O–H bond", "lengths_at_its_top_Å": {"O–H, parting": 1.51}, "bader_charge_of_the_gas's_atoms_at_its_end_e": -0.95, "reaction_energy_eV": {"r²SCAN+rVV10": -1.16, "rev-vdW-DF2": -0.72, "optB88-vdW": -0.79, "spread": "0.44 eV (38%)"}, "vibrations": "calculated", "log10_prefactor_per_second_at_250_C": 13.1, "notes_on_the_results": {"doubts": ["By r²SCAN+rVV10 at 250 °C its H could return within a second, so its rate holds only if that H is carried off."]}}, "other_reactions": [{"equation": "AcOH → C₂H₃O₂* + H*, by C–H scission", "r²SCAN+rVV10": {"reaction_energy_eV": -0.23}}]}, "HfO₂": {"cell": "1.19 nm², 105 atoms before the gas, 1×1 k-points and 540 eV", "whole_molecule": {"held_by": "1 bond between its O and the face's Hf and 1 hydrogen bond between its H and the face's O", "shortest_distances_Å": {"its O to the face's Hf": 2.34, "its H to the face's O": 1.51}, "its_most_stretched_bond": "O–H, by 7%", "bader_charge_of_the_bound_molecule_e": -0.03, "binding_energy_eV": {"r²SCAN+rVV10": -1.33, "rev-vdW-DF2": -1.14, "optB88-vdW": -1.29, "HSE06-D3(BJ)": -1.31, "ωB97M-V": -1.31, "spread": "0.19 eV (14%)"}, "vibrations": "calculated", "desorption": {"log10_prefactor_per_second_at_250_C": 17.5, "log10_rate_constant_per_second": {"r²SCAN+rVV10": [2.5, 7.3], "rev-vdW-DF2": [4.8, 7.2, 8.9], "optB88-vdW": [3.0, 5.8, 7.7], "HSE06-D3(BJ)": [2.8, 5.6, 7.5], "ωB97M-V": [2.7, 5.6, 7.5]}}}, "fastest_reaction_by_r²SCAN+rVV10_at_250_C": {"equation": "OH* + AcOH → OAc* + H₂O", "sort": "condensation of its O–H with the face's O–H group", "lengths_at_its_top_Å": {"O–H, parting": 1.2, "H–O, forming": 1.23, "Hf–O, forming": 2.49}, "reaction_energy_with_the_by_product_in_the_gas_eV": {"r²SCAN+rVV10": -0.66, "rev-vdW-DF2": -0.55, "optB88-vdW": -0.63, "HSE06-D3(BJ)": -0.63, "ωB97M-V": -0.67, "spread": "0.12 eV (18%)"}, "desorption_barrier_of_the_by_product_eV": {"r²SCAN+rVV10": 0.53, "rev-vdW-DF2": 0.41, "optB88-vdW": 0.46, "HSE06-D3(BJ)": 0.51, "ωB97M-V": 0.46, "spread": "0.12 eV (23%)"}, "vibrations": "calculated and estimated", "log10_prefactor_per_second_at_250_C": 13.1}, "other_reactions": [{"equation": "AcOH → OAc* + H*, by O–H scission", "r²SCAN+rVV10": {"reaction_energy_eV": -1.57}, "notes_on_the_results": {"doubts": ["No barrier was found.", "At 250 °C its product mostly falls back."]}}]}}, "inhibitor_layers": {"Cu(111)": {"form": "a layer of C₂H₃O₂ from AcOH, held by O–Cu bonds (AcOH → C₂H₃O₂* + ½ H₂)", "molecules_in_the_cell": 10, "molecules_per_nm2": 6.7, "height_Å": 4.5, "bonds_to_the_face": {"O–Cu": {"for_each_molecule": 2.2, "mean_Å": 2.01}}, "share_of_the_face_hidden_from_above": 0.97, "widest_opening_from_above_Å": 0.6, "widest_opening_with_one_missing_Å": 2.1, "energy_of_adding_the_first_eV": {"r²SCAN+rVV10": -0.81, "rev-vdW-DF2": -0.52, "optB88-vdW": -0.62, "spread": "0.29 eV (36%)"}, "loss_by_heat": {"equation": "C₂H₃O₂* → C₂H₃O* + O*", "doubts": ["An acid's layer on a metal may also decompose by C–H scission, which wasn't searched, and so may go far sooner than this.", "Some of these results are doubtful; see the notes after them."], "reaction_energy_eV": {"r²SCAN+rVV10": 2.23, "rev-vdW-DF2": 2.28, "optB88-vdW": 2.32, "spread": "0.09 eV (4%)"}, "vibrations": "calculated and estimated", "log10_rate_of_crossing_its_top_per_molecule_per_second": {"r²SCAN+rVV10": [-14.0, -8.8, -5.3], "rev-vdW-DF2": [-14.0, -8.8, -5.3], "optB88-vdW": [-14.5, -9.2, -5.6], "spread": [0.5, 0.4, 0.3]}, "notes_on_the_results": {"doubts": ["By r²SCAN+rVV10 at 250 °C its product mostly falls back, so its rate of crossing is an upper limit on its decomposing by this path.", "In C₂H₃O₂* → C₂H₃O* + O* nothing was followed to the gas. Its products lie where the path ended, which may be far above their lowest places. So the molecule may decompose nearly as fast as it crosses that top.", "At the top of C₂H₃O₂* → CH₃* + CO₂ one of the face's Cu atoms is pulled 3.0 Å out of it. The top's energy includes that, so it isn't the reaction's on a flat face."]}}, "loss_by_H₂O": {"equation": "C₂H₃O₂* + H₂O → AcOH + OH*", "doubts": ["Some of these results are doubtful; see the notes after them."], "reaction_energy_with_the_by_product_in_the_gas_eV": {"r²SCAN+rVV10": 0.68, "rev-vdW-DF2": 0.58, "optB88-vdW": 0.72, "spread": "0.14 eV (21%)"}, "vibrations": "calculated", "log10_rate_per_molecule_per_second": {"r²SCAN+rVV10": [-0.4, 0.9, 1.3], "rev-vdW-DF2": [-1.0, -0.6, -0.3], "optB88-vdW": [-1.1, -0.4, -0.1], "spread": [0.7, 1.5, 1.6]}, "notes_on_the_results": {"doubts": ["This is of H₂O's binding. The face has rearranged under the bound molecule, in that 2 of its Cu–O bonds parted. The binding includes that, and no barrier to it was searched for."]}}}, "HfO₂": {"height_Å": 2.2, "bonds_to_the_face": {"C–Hf": {"for_each_molecule": 0.2, "mean_Å": 2.74}, "O–Hf": {"for_each_molecule": 2.4, "mean_Å": 2.26}}, "share_of_the_face_hidden_from_above": 0.95, "widest_opening_with_one_missing_Å": 1.4, "energy_of_adding_the_first_eV": {"r²SCAN+rVV10": -0.66, "rev-vdW-DF2": -0.55, "optB88-vdW": -0.63, "HSE06-D3(BJ)": -0.63, "ωB97M-V": -0.67, "spread": "0.12 eV (18%)"}, "loss_by_H₂O": {"equation": "C₂H₃O₂* + H₂O → AcOH + OH*", "doubts": ["Where a top has no imaginary vibration, its softest one is taken as the reaction's.", "Some of these results are doubtful; see the notes after them."], "reaction_energy_with_the_by_product_in_the_gas_eV": {"r²SCAN+rVV10": 0.88, "rev-vdW-DF2": 0.72, "optB88-vdW": 0.86, "ωB97M-V": 0.97}, "vibrations": "calculated", "log10_rate_per_molecule_per_second": {"r²SCAN+rVV10": [-5.6, -4.2, -3.2], "rev-vdW-DF2": [-6.4, -4.9, -3.8], "optB88-vdW": [-5.7, -4.3, -3.3], "HSE06-D3(BJ)": [-6.5, -5.0, -3.9], "ωB97M-V": [-6.0, -4.5, -3.5], "spread": [0.9, 0.7]}, "notes_on_the_results": {"doubts": ["Another proposed path, which might be lower, came to nothing in DFT.", "Its top has no imaginary vibration among the atoms that were moved, so it's very flat, or needs more of the face to move.", "The layer is crowded, in that its weakest molecule gains 0.8 eV less than a lone one in r²SCAN+rVV10. Any one molecule's loss can relieve that, so a fast loss may only thin the layer."]}}, "notes_on_the_results": {"doubts": ["At 200 °C, with the inhibitor at 100 Pa and what it gives off at 0.1 Pa, this layer's free energy is about 0.3 eV a cell above that of a layer of 7 molecules, by r²SCAN+rVV10 and a lone molecule's thermal terms. So it would fill only with more of the inhibitor, or less of that gas."]}}}, "precursor_on_a_full_layer": {"Cu(111)": {"cell": "1.48 nm², with 178 atoms in the slab and its layer, 2×2 k-points and a cutoff of 540 eV", "not_searched": ["The clean face's reaction Hf(MeCp)₂Me₂ → Hf(MeCp)Me₂* + MeCp* wasn't searched here.", "The products of scission of one of its C–H bonds didn't keep their bonds as DFT relaxed them."], "whole_molecule": {"held_by": "no bond or hydrogen bond, going by distances", "shortest_distances_Å": {"its C to an inhibitor's H": 2.69}, "height_of_its_Hf_above_the_undisturbed_layer's_highest_heavy_atom_Å": 4.6, "bader_charge_of_the_bound_molecule_e": 0.01, "binding_energy_eV": {"r²SCAN+rVV10": -0.47, "rev-vdW-DF2": -0.4, "optB88-vdW": -0.62, "spread": "0.22 eV (47%)"}, "vibrations": "estimated", "desorption": {"log10_rate_constant_per_second": {"r²SCAN+rVV10": ["at once", "at once", "at once"], "rev-vdW-DF2": ["at once", "at once", "at once"], "optB88-vdW": [12.3, "at once", "at once"]}}}, "fastest_reaction_by_r²SCAN+rVV10_at_250_C": {"equation": "[C₂H₃O₂]* + Hf(MeCp)₂Me₂ → Me* + [C₂H₃O₂]Hf(MeCp)₂Me*, where the inhibitor's group is in square brackets", "doubts": ["Some of these results are doubtful; see the notes after them."], "sort": "an attack at the O that anchors the inhibitor, with a ligand going to the face's Cu", "lengths_at_its_top_Å": {"Hf–C, parting": 2.7, "Hf–O, forming": 2.19}, "reaction_energy_eV": {"r²SCAN+rVV10": 0.65, "rev-vdW-DF2": 0.47, "optB88-vdW": 0.11, "spread": "0.54 eV (83%)"}, "vibrations": "estimated", "log10_prefactor_per_second_at_250_C": 12.1, "notes_on_the_results": {"doubts": ["By r²SCAN+rVV10 at 250 °C its product mostly falls back, so its rate rests on the assumed further step, and would be higher if that is quicker.", "Its saddle wasn't followed down to the reactants and the products.", "Its product is a neutral HfC₁₅H₂₀O₂ with no bond to the face or the layer, which could desorb. That wasn't calculated, so its rate isn't that of anything's staying, and leaves out any escape before that product falls back.", "The search drew one of the face's own Cu atoms 2.8 Å up, and the energies include that. No barrier to that was calculated.", "The search drew one of the face's own Cu atoms 2.4 Å up in the products, and the energies include that. No barrier to that was calculated."]}}, "other_reactions": [{"equation": "Hf(MeCp)₂Me₂ → Hf(MeCp)₂Me* + Me*", "doubts": ["Its way in between the inhibitors wasn't followed all the way from the gas, and may have a higher point.", "Some of these results are doubtful; see the notes after them."], "r²SCAN+rVV10": {"reaction_energy_eV": 1.31}, "notes_on_the_results": {"doubts": ["Its saddle wasn't followed down to the reactants and the products.", "Its product has a HfC₁₃H₁₇ with no bond to the face or the layer. Whether that would stay wasn't calculated.", "The search moved inhibitors by up to 2.6 Å across the face, and the energies include that. No barrier to those moves was calculated, so the layer may block more than this shows."]}}]}, "HfO₂": {"cell": "1.19 nm², with 145 atoms in the slab and its layer, 1×1 k-points and a cutoff of 540 eV", "not_searched": ["The layer leaves no site for exchange of its Me with the face's O–H.", "The layer leaves no site for exchange of its MeCp with the face's O–H.", "The clean face's reaction Hf(MeCp)₂Me₂ → Hf(MeCp)₂Me* + Me* wasn't searched here."], "whole_molecule": {"held_by": "no bond or hydrogen bond, going by distances", "shortest_distances_Å": {"its H to an inhibitor's C": 2.64}, "height_of_its_Hf_above_the_undisturbed_layer's_highest_heavy_atom_Å": 2.0, "bader_charge_of_the_bound_molecule_e": 0.02, "binding_energy_eV": {"r²SCAN+rVV10": -0.84, "rev-vdW-DF2": -0.74, "optB88-vdW": -1.09, "HSE06-D3(BJ)": -0.87, "ωB97M-V": -1.0, "spread": "0.35 eV (42%)"}, "vibrations": "estimated", "desorption": {"log10_prefactor_per_second_at_250_C": 18.4, "log10_rate_constant_per_second": {"r²SCAN+rVV10": [9.7, 11.4, 12.5], "rev-vdW-DF2": [10.9, 12.3, "at once"], "optB88-vdW": [6.7, 9.0, 10.5], "HSE06-D3(BJ)": [9.4, 11.1, 12.3], "ωB97M-V": [7.8, 9.9, 11.2], "spread": [4.2, 3.3, null]}}}}}, "precursor_on_a_layer_with_one_molecule_missing": {"Cu(111)": {"cell": "1.48 nm², with 171 atoms in the slab and its layer, 2×2 k-points and a cutoff of 540 eV", "not_searched": ["The clean face's reaction Hf(MeCp)₂Me₂ → Hf(MeCp)Me₂* + MeCp* wasn't searched here."], "whole_molecule": {"held_by": "no bond or hydrogen bond, going by distances", "shortest_distances_Å": {"its H to an inhibitor's C": 2.47}, "height_of_its_Hf_above_the_undisturbed_layer's_highest_heavy_atom_Å": 3.5, "bader_charge_of_the_bound_molecule_e": 0.01, "binding_energy_eV": {"r²SCAN+rVV10": -0.75, "rev-vdW-DF2": -0.58, "optB88-vdW": -0.88, "spread": "0.30 eV (40%)"}, "vibrations": "estimated", "desorption": {"log10_prefactor_per_second_at_250_C": 18.4, "log10_rate_constant_per_second": {"r²SCAN+rVV10": [10.8, 12.3, "at once"], "rev-vdW-DF2": [12.8, "at once", "at once"], "optB88-vdW": [9.2, 11.0, 12.2], "spread": [3.6, null, null]}}}, "other_reactions": [{"equation": "Hf(MeCp)₂Me₂ → Hf(MeCp)₂Me* + Me*", "doubts": ["Some of these results are doubtful; see the notes after them."], "r²SCAN+rVV10": {"reaction_energy_eV": 0.45}, "notes_on_the_results": {"doubts": ["At 250 °C its product mostly falls back.", "The search moved inhibitors by up to 2.1 Å across the face, and the energies include that. No barrier to those moves was calculated, so the layer may block more than this shows."]}}, {"equation": "Hf(MeCp)₂Me₂ → C₁₄H₁₉Hf* + H*, by C–H scission", "doubts": ["Some of these results are doubtful; see the notes after them."], "r²SCAN+rVV10": {"reaction_energy_eV": 0.81}, "notes_on_the_results": {"doubts": ["Its product has a HfC₁₄H₁₉ with no bond to the face or the layer. Whether that would stay wasn't calculated.", "The search moved inhibitors by up to 1.8 Å across the face, and the energies include that. No barrier to those moves was calculated, so the layer may block more than this shows.", "The single point of the reaction's top lies 0.15 eV below the run that made its structure, so the two are probably in different electronic states."]}}]}, "HfO₂": {"cell": "1.19 nm², with 140 atoms in the slab and its layer, 1×1 k-points and a cutoff of 540 eV", "not_searched": ["The clean face's reaction Hf(MeCp)₂Me₂ → Hf(MeCp)₂Me* + Me* wasn't searched here."], "whole_molecule": {"held_by": "no bond or hydrogen bond, going by distances", "shortest_distances_Å": {"its H to an inhibitor's H": 2.01}, "height_of_its_Hf_above_the_undisturbed_layer's_highest_heavy_atom_Å": 2.2, "bader_charge_of_the_bound_molecule_e": 0.01, "binding_energy_eV": {"r²SCAN+rVV10": -0.8, "rev-vdW-DF2": -0.69, "optB88-vdW": -1.04, "HSE06-D3(BJ)": -0.83, "ωB97M-V": -0.95, "spread": "0.35 eV (44%)"}, "vibrations": "estimated", "desorption": {"log10_prefactor_per_second_at_250_C": 18.4, "log10_rate_constant_per_second": {"r²SCAN+rVV10": [10.1, 11.7, 12.8], "rev-vdW-DF2": [11.4, 12.8, "at once"], "optB88-vdW": [7.3, 9.4, 10.8], "HSE06-D3(BJ)": [9.8, 11.5, 12.6], "ωB97M-V": [8.4, 10.3, 11.6], "spread": [4.1, 3.4, null]}}}, "fastest_reaction_by_r²SCAN+rVV10_at_250_C": {"equation": "O–H* + Hf(MeCp)₂Me₂ → O–Hf(MeCp)₂Me* + CH₄", "doubts": ["Some of these results are doubtful; see the notes after them."], "sort": "exchange of its Me with the face's O–H", "lengths_at_its_top_Å": {"O–H, parting": 1.17, "Hf–C, parting": 2.56, "H–C, forming": 1.43, "Hf–O, forming": 2.28}, "reaction_energy_with_the_by_product_in_the_gas_eV": {"r²SCAN+rVV10": -1.61, "rev-vdW-DF2": -1.47, "optB88-vdW": -1.88, "HSE06-D3(BJ)": -1.53, "ωB97M-V": -1.7, "spread": "0.41 eV (25%)"}, "desorption_barrier_of_the_by_product_eV": {"r²SCAN+rVV10": 0.12, "rev-vdW-DF2": 0.08, "optB88-vdW": 0.13, "HSE06-D3(BJ)": 0.12, "ωB97M-V": 0.12, "spread": "0.05 eV (42%)"}, "vibrations": "calculated and estimated", "log10_prefactor_per_second_at_250_C": 12.4, "notes_on_the_results": {"doubts": ["Its saddle wasn't followed down to the reactants and the products.", "The search drew one of the face's own O atoms 2.9 Å up, and the energies include that. No barrier to that was calculated.", "The search drew one of the face's own O atoms 2.8 Å up in the products, and the energies include that. No barrier to that was calculated.", "Other bonds changed too, or an inhibitor was pushed up, and the energies include that."]}}, "other_reactions": [{"equation": "[C₂H₃O₂]* + Hf(MeCp)₂Me₂ → Me* + [C₂H₃O₂]Hf(MeCp)₂Me*, where the inhibitor's group is in square brackets", "doubts": ["Some of these results are doubtful; see the notes after them."], "r²SCAN+rVV10": {"reaction_energy_eV": 0.5}, "notes_on_the_results": {"doubts": ["At 250 °C its product mostly falls back.", "Other bonds changed too, or an inhibitor was pushed up, and the energies include that."]}}]}}, "comparison": {"about": "These are calculated steps on ideal slabs, and no forecast of whether or where a film grows, even where the methods agree. A rule that we built on such steps called 22 of 50 published cases of selective deposition rightly (44%), where always saying “no selectivity” gets 25. What follows comes from the same states as the rates above. The precursor's uptake is how often an empty site gains it for at least a second. Where the bound molecule stays that long, every collision is assumed to count, less any that a calculated saddle before that state turns back. Otherwise it's the collisions times the chance of its likeliest reaction that leaves its central atom there. It has a range where a product can fall back or carry that atom off, or where the whole molecule, if it ignored its neighbours, would fill most sites but leaves within a second, as the further step that uses that state up takes a second or no time. Where r²SCAN+rVV10 has a by-product leave within that second, its calculated exit is the further step, and gives no range. By our own criterion the inhibitor stays where a lone molecule takes the layer's form within 100 s at 100 Pa, and then can't return to the gas within a second. A form that loses an H to a metal, or an acidic one to a bare metallic nitride's N or a metal's adsorbed O (whose hop to the metal is assumed), stays instead unless it's over 0.2 eV uphill in free energy, with that H adsorbed or gone as H₂ at 0.1 Pa, and always where we lack the H's energy. The layer is then taken to be complete, unless heat removes one of its molecules, or takes one over the top of a scission on a metal (other than a β hydrogen's), within a second, which may only thin it, and the precursor then has no rate. Nor has it where a form that wouldn't last crosses such a top, or loses one of two fragments other than H, sooner than it returns to the gas. Otherwise, where no form stays the surface is taken to be clean, though a few molecules may still break there, and where only another form does, whose layer wasn't calculated, the precursor has no rate. A layer is full by our own cut-off on what a further molecule gains, and a missing molecule's site is as it was before the inhibitor came. Further bonds, cross-links and reactions of a molecule's leftover ligands are left out, and only a few sorts of loss were searched. A form that has given off a by-product is assumed not to return, though on a hydroxylated oxide it might, by taking a neighbouring OH's proton.", "the_inhibitor's_fate": {"Cu(111)": {"note": "These leave out a possible way of decomposing, which wasn't searched.", "r²SCAN+rVV10": ["stays", "stays", "stays"], "rev-vdW-DF2": ["stays", "stays", "stays but may not fill its layer"], "optB88-vdW": ["stays", "stays", "stays"]}, "HfO₂": {"note": "These leave out its decomposition, which has no calculated rate.", "r²SCAN+rVV10": ["stays but may not fill its layer", "stays but may not fill its layer", "stays but may not fill its layer"], "rev-vdW-DF2": ["stays but may not fill its layer", "stays but may not fill its layer", "stays but may not fill its layer"], "optB88-vdW": ["stays", "stays", "stays"], "HSE06-D3(BJ)": ["stays but may not fill its layer", "stays but may not fill its layer", "stays but may not fill its layer"], "ωB97M-V": ["stays but may not fill its layer", "stays but may not fill its layer", "stays"]}}, "log10_of_the_precursor's_uptake_on_Cu(111)_over_that_on_HfO₂": {"without the inhibitor": {"r²SCAN+rVV10": ["-4.6 to 1.5", "-2.0 to 0.4", "-1.3 to 0.5"], "rev-vdW-DF2": ["-5.4 to -2.3", "-3.9 to -1.7", "-2.8 to -1.3"], "optB88-vdW": ["-8.4 to -4.9", "-6.3 to -3.9", "-4.9 to -3.1"], "spread": [6.4, 4.3]}}, "at_250_C": {"the inhibitor": "By r²SCAN+rVV10, on Cu(111) the inhibitor stays, and on HfO₂ it stays but may not fill its layer. On Cu(111) the layer's form lasts only if the H that it loses is carried off. On Cu(111) H₂O removes a better-held molecule of the layer in about 10^-1 s (C₂H₃O₂* + H₂O → AcOH + OH*, +0.7 eV). What that leaves can differ from the calculated gap. On Cu(111) the layer may decompose far sooner than calculated, by a scission that wasn't searched. On HfO₂ the full layer's free energy is about 0.3 eV a cell above that of 7 of its 8 molecules, with its by-product at 0.1 Pa, so it may not fill. On HfO₂ no rate is given for the layer's loss by heat. The film's own surface is like HfO₂, so in this model further doses of the inhibitor would fare on the film as they do there.", "without the inhibitor": "By r²SCAN+rVV10, on Cu(111) the precursor is taken up by reacting (Hf(MeCp)₂Me₂ → C₁₄H₁₉Hf* + H*, by C–H scission), at about 10^0 s⁻¹, or at about 10^2 s⁻¹ if the product of another path (Hf(MeCp)₂Me₂ → Hf(MeCp)₂Me* + Me*), which can fall back, is used up at once. On Cu(111) that holds only if the H that it loses doesn't return. On HfO₂ the precursor is taken up by reacting (O–H* + Hf(MeCp)₂Me₂ → O–Hf(MeCp)₂Me* + CH₄), at very roughly 10^2 s⁻¹. On HfO₂ the top is approximate, so the rate is rough. On HfO₂ part of that reaction's way has no calculated top, so the rate may be too high. Its calculated uptake is left undecided between the two by r²SCAN+rVV10, but at least tenfold faster on HfO₂ by rev-vdW-DF2 and optB88-vdW."}}, "run_times": {"about": "Measured hours of all the calculations that this pair draws on, most of which other records share. A card is a GPU.", "programs": ["dft", "dft", "PET-MAD-S 1.6.0", "dft-python", "simple-dftd3 1.7"], "r²SCAN+rVV10": {"core_hours": 3483.61, "card_hours": 0.17}, "rev-vdW-DF2": {"core_hours": 311.81}, "optB88-vdW": {"core_hours": 327.1}, "HSE06-D3(BJ)": {"core_hours": 61.95, "card_hours": 0.25}, "ωB97M-V": {"core_hours": 153.24, "card_hours": 0.55}, "searches, and other runs": {"core_hours": 1226.29, "card_hours": 0.52}}}